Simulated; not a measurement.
{"stack_from_the_bottom_up": "Cu(111) | about 7.5 N atoms per nm² | Cu(111)", "subject": "The electrical resistance and the adhesion of a join that holds foreign atoms, such as an etch, a precursor or the air leaves, as at the floor of a via in a chip's wiring.", "series": ["Conductors on both sides of about 7.5 N atoms per nm² (what changes is the conductor)", "Cu(111) | about 7.5 N atoms per nm² | another conductor (what changes is that conductor, and with it the match of the lattices)", "N between two crystals of Cu(111) (what changes is its amount)", "About 7.5 foreign atoms per nm² between two crystals of Cu(111) (what changes is their element)"], "method": {"structure": "Plane-wave PAW r²SCAN in our DFT code, at 0 K, with a smooth cutoff centred on 510 eV and no spin–orbit coupling. The slab has 125 atoms and 66 Å², with vacuum beyond it and a dipole correction. Its crystals share one plane lattice, at which each bulk was relaxed along the normal. Each lead's outer planes keep that bulk's spacing, and the upper ones move as one block. The rest was relaxed with 12 k-points in the plane and 0.2 eV of Gaussian smearing, without spin.", "search": "The learned potentials PET-MAD-XS and PET-MAD proposed forms, in 1,530 relaxations and short anneals. Those varied each crystal's translation and twin, the foreign atoms' places, and the number of each lead's atoms at its face (by whole formula units), which come from or go to its bulk. The first, independent searches ended 0.00, 0.24, 0.24 and 0.24 J/m² over PET-MAD's lowest, and others went on from their forms, so a lower one may well exist. r²SCAN relaxed 12 forms, and the lowest that kept both leads' crystals whole is given. The faces, their orientation and the repeat were chosen, and the foreign atoms were kept at the join and from forming a gas's molecules, so their loss wasn't tried.", "resistance": "Landauer transmission at zero bias between two semi-infinite perfect crystals, from plane-wave PAW DFT in our DFT code, in r²SCAN, PBEsol and LAK (the meta-GGA of Lebeda, Aschebrock and Kümmel), all on one structure. The junction's potential comes from a slab of 245 atoms, with about 15 Å or more of each crystal, k-points that span 38 Å or more, a Gaussian smearing of 0.1 eV and no search for lower electronic states. Each crystal's potential comes from a bulk run of its own. The plane waves fade out smoothly around 510 eV in r²SCAN, 480 eV in PBEsol and 570 eV in LAK. The conductance per area, G, is averaged over the electrons' energies at 300 K, with the atoms at rest, and is summed over 74 inequivalent k-points in r²SCAN, on a fixed mesh of 12×12. With G₁ and G₂ the perfect crystals' ballistic conductances, the specific resistance is 1/G − (1/G₁ + 1/G₂)/2, a formula that takes the arriving electrons' directions to be randomised. 1 fΩ m² is 10⁻¹⁵ Ω m².", "adhesion": "The work of separation is the least that was found for a cut at the join, with the foreign atoms free to take any place on either face, so a fast crack may need more. The leads' atoms only relax after each such move, though that can rebuild a face. None comes from or goes to the bulk on parting, so the faces keep any vacancies of the join. The potentials relaxed 691 partings, and r²SCAN their best 6. Those came from two independent searches, whose works agreed within 0.01 J/m². They tried other places for the foreign atoms only in cuts that ran among them or within about a plane of the nearest, though then from any depth, and only relaxed the other cuts. Each half keeps the stack's plane lattice, and was shaken and relaxed by r²SCAN, with no other search for reconstructions. The energies are single points with 28 k-points and 0.15 eV of smearing, extrapolated to none, each with a search for lower electronic states, which tries other magnetic orders in r²SCAN only. PBEsol and RPBE use r²SCAN's structures, scaled evenly to their own mean volume of the two leads."}, "checks_and_errors": {"resistance": "This method missed its lab check. On sharp joins of 27 pairs of elemental metals, the main method differed from the resistances measured in cold, mostly sputtered multilayers by a factor of 1.8 on average, with 16 too high, and several off by over threefold. A magnet counted by a quarter of the sum of its two spins' resistances. Without the 4 pairs that mix most in those samples the mean factor was 1.6. Where two pairs' measurements differ by over 75%, it ordered them rightly 83% of the time. Through a layer of h-BN it was many orders of magnitude under the one measurement, whose transferred sheet may not have been in clean contact. We found no usable measurement for a conducting liner, a residue or a compound's join. As a second code, SIESTA with TBtrans repeated 88 of our smaller junctions in PBEsol, on the same structures and by the same formula. Of those, 53 had a liner or residue, and 81 were drawn at random. It gave no result on 2 more. It hadn't finished 2 more. Our DFT code's whole resistance differed from SIESTA's by a median 1.9%, and by at most 17%.", "adhesion": "Works of adhesion missed our lab check, on 12 similar pairs, nearly all with Cu. Clean cells at 0 K differed from the measurements, most of which were made hot, by 99% of their size on average (10 too high).", "our_tests_of_these_stacks": "In 12 stacks, longer leads with refined k-points moved the resistance by under 4%, but by 9% through graphene. In eight, denser k-points moved the work by under 1%. The structure is far less sure. Nearly tied forms have differed twofold in resistance. In ten such joins a repeat of 1.6 to 2 times the area, with nearly the same amount, changed the resistance by a median 11% and by up to 33%. It changed the work by a median 11% and by up to 43%, except that the weakest join's doubled. Those changes include any misses of the searches. In 12 drawn at random, a search of twice the effort from another seed ended over 0.01 J/m² lower twice and higher twice, by up to 0.09 J/m² (about 4% of a typical work). ", "limits": "A join with foreign atoms is in the lowest form that was found with the conductors' faces free to rearrange, and not as a process would leave it. Leads of one conductor are aligned or twinned, so their clean join has no ordinary grain boundary and little or no resistance, whereas two conductors' has its own. The repeat is too small for wide islands. Semilocal functionals can make an oxide or a halide conduct too well."}, "layers_in_r²SCAN": {"lower Cu": {"crystal": "fcc", "surface_cells": 12, "principal_strains_in_the_plane_percent": [0.0, 0.0], "strain_along_the_normal_percent": 0.0}, "N": {"atoms": {"N": 5}, "atoms_per_nm2": 7.5, "range_of_their_heights_A": 2.28}, "upper Cu": {"crystal": "fcc", "surface_cells": 12, "principal_strains_in_the_plane_percent": [0.0, 0.0], "strain_along_the_normal_percent": 0.0, "least_angle_between_its_closest_rows_and_those_of_the_crystal_below_deg": 0, "orientation": "the lower lead's, turned by 180° about the normal"}, "the_conductor's_atoms_at_the_join_beyond_two_perfect_faces": 0}, "resistance": {"by_method": {"r²SCAN": {"specific_resistance_fOhm_m2": 1.45, "conductance_per_fOhm_m2": 0.4261, "perfect_crystal's_ballistic_conductance_per_fOhm_m2": 1.12, "percent_of_channels_reflected": 61.8, "change_in_the_resistance_on_every_other_k_point_percent": 1.1}, "PBEsol": {"specific_resistance_fOhm_m2": 1.42, "conductance_per_fOhm_m2": 0.4324, "perfect_crystal's_ballistic_conductance_per_fOhm_m2": 1.11, "percent_of_channels_reflected": 61.2, "change_in_the_resistance_on_every_other_k_point_percent": 1.1}, "LAK": {"specific_resistance_fOhm_m2": 1.49, "conductance_per_fOhm_m2": 0.4193, "perfect_crystal's_ballistic_conductance_per_fOhm_m2": 1.12, "percent_of_channels_reflected": 62.5, "change_in_the_resistance_on_every_other_k_point_percent": 0.8}}, "range_across_methods_as_percent_of_their_mean": 5.1, "what_it_adds_to_a_via_of_10_by_10_nm_in_r²SCAN_ohm": 14.5}, "adhesion": {"the weakest cut": {"work_of_separation_J_m2": {"r²SCAN": 2.31, "PBEsol": 2.48, "RPBE": 1.54}, "N_atoms_on_each_half": {"lower": 5, "upper": 0}, "outer_layers_of_each_relaxed_half_ending_at_its_face": {"lower": "12 Cu / 12 Cu + 5 N (over 2.1 Å)", "upper": "12 Cu / 12 Cu / 12 Cu"}, "work_functions_of_the_parted_faces_in_r²SCAN_eV": {"lower half": 4.95, "upper half": 4.83}}}, "other_low_forms": [{"r²SCAN_energy_over_the_given_form_J_m2": 0.021, "the_conductor's_atoms_at_the_join_beyond_two_perfect_faces": -1, "r²SCAN_specific_resistance_fOhm_m2": 1.59}, {"upper_lead's_orientation": "turned by 180° about the normal from the given form's", "r²SCAN_energy_over_the_given_form_J_m2": 0.036, "r²SCAN_specific_resistance_fOhm_m2": 1.39}], "bonds_and_charges_in_r²SCAN": {"N": {"its_atoms": {"N": {"atoms": 5, "mean_bader_charge_e": -1.28}}, "their_neighbours": {"N-N": {"shortest_A": 3.72}, "N-Cu": {"shortest_A": 1.86, "within_2.44_A": {"for_each_atom": 6.0, "mean_A": 1.9}}}, "the_leads'_atoms_within_its_range_of_heights": {"Cu": {"atoms": 12, "mean_bader_charge_e": 0.28}}, "the_leads'_atoms_that_it_touches_beyond_that_range": {"Cu": {"atoms": 15, "mean_bader_charge_e": 0.2}}}, "the leads' deeper relaxed planes": {"lower Cu": {"Cu": {"atoms": 24, "mean_bader_charge_e": 0.0}}, "upper Cu": {"Cu": {"atoms": 15, "mean_bader_charge_e": 0.01}}}, "net_bader_charge_e_per_nm2": {"N": -9.6}}, "notes": ["From the bottom up, the repeat's layers of atoms around the N are 12 Cu / 12 Cu / 2 N / 12 Cu / 3 N / 12 Cu / 12 Cu, with 2.1, 1.1, 1.1, 1.2, 1.2 and 2.1 Å between their mean heights. The plane there that the fewest bonds between the leads' atoms cross has 47% as many as in the lower crystal, counting a bond as fading from 2.6 to 2.91 Å.", "On parting, 9 Cu of the leads moved by over 1 Å (up to 2.1), and the work includes whatever that rebuilding gains."], "structure": {"about": "The relaxed slab. Its first 24 atoms and its next 24 are perfect crystal, which the lower and the upper lead continue.", "cell_A": [[8.7588, 0.0, 0.0], [-4.3794, 7.5854, 0.0], [0.0, 0.0, 33.0]], "atoms_A": [["Cu", -2.92, 5.057, 8.564], ["Cu", 1.46, 0.0, 8.564], ["Cu", 1.46, 2.528, 8.564], ["Cu", 1.46, 5.057, 8.564], ["Cu", 5.839, 0.0, 8.564], ["Cu", 5.839, 2.528, 8.564], ["Cu", -0.73, 3.793, 8.564], ["Cu", -0.73, 6.321, 8.564], ["Cu", 3.65, 1.264, 8.564], ["Cu", 3.65, 3.793, 8.564], ["Cu", 3.65, 6.321, 8.564], ["Cu", -0.73, 1.264, 8.564], ["Cu", -3.65, 6.321, 6.5], ["Cu", 0.73, 1.264, 6.5], ["Cu", 0.73, 3.793, 6.5], ["Cu", 0.73, 6.321, 6.5], ["Cu", 5.109, 1.264, 6.5], ["Cu", 5.109, 3.793, 6.5], ["Cu", -1.46, 5.057, 6.5], ["Cu", 2.92, 0.0, 6.5], ["Cu", 2.92, 2.528, 6.5], ["Cu", 2.92, 5.057, 6.5], ["Cu", 7.299, 0.0, 6.5], ["Cu", -1.46, 2.528, 6.5], ["Cu", -3.647, 6.324, 23.489], ["Cu", 5.112, 3.795, 23.489], ["Cu", 5.112, 1.267, 23.489], ["Cu", 0.733, 6.324, 23.489], ["Cu", 0.733, 3.795, 23.489], ["Cu", 0.733, 1.267, 23.489], ["Cu", 7.302, 0.002, 23.489], ["Cu", 2.923, 5.059, 23.489], ["Cu", 2.923, 2.531, 23.489], ["Cu", 2.923, 0.002, 23.489], ["Cu", -1.457, 5.059, 23.489], ["Cu", -1.457, 2.531, 23.489], ["Cu", 0.003, 0.002, 25.554], ["Cu", 4.382, 5.059, 25.554], ["Cu", 4.382, 2.531, 25.554], ["Cu", 4.382, 0.002, 25.554], ["Cu", 0.003, 5.059, 25.554], ["Cu", 0.003, 2.531, 25.554], ["Cu", 6.572, 1.267, 25.554], ["Cu", 2.193, 6.324, 25.554], ["Cu", 2.193, 3.795, 25.554], ["Cu", 2.193, 1.267, 25.554], ["Cu", -2.187, 6.324, 25.554], ["Cu", -2.187, 3.795, 25.554], ["Cu", -0.726, 1.276, 14.755], ["Cu", -0.747, 3.794, 14.809], ["Cu", -0.726, 6.311, 14.755], ["Cu", 3.745, 1.284, 14.733], ["Cu", 3.673, 3.794, 14.756], ["Cu", 3.746, 6.303, 14.733], ["Cu", -2.935, 7.502, 14.734], ["Cu", 1.408, 2.593, 14.732], ["Cu", 1.408, 4.995, 14.732], ["Cu", 5.823, 0.086, 14.734], ["Cu", 5.862, 2.552, 14.806], ["Cu", -2.896, 5.035, 14.806], ["Cu", -1.445, 2.528, 12.704], ["Cu", -1.445, 5.059, 12.704], ["Cu", 2.947, 0.002, 12.672], ["Cu", 2.925, 2.541, 12.673], ["Cu", 2.925, 5.045, 12.673], ["Cu", 7.326, -0.001, 12.672], ["Cu", 0.739, 1.253, 12.673], ["Cu", 0.727, 3.793, 12.691], ["Cu", 0.739, 6.334, 12.673], ["Cu", 5.131, 1.277, 12.692], ["Cu", 5.123, 3.793, 12.704], ["Cu", -3.628, 6.309, 12.692], ["Cu", -2.182, 3.793, 10.641], ["Cu", -2.183, 6.32, 10.626], ["Cu", 2.198, 1.265, 10.624], ["Cu", 2.192, 3.793, 10.609], ["Cu", 2.198, 6.321, 10.624], ["Cu", 6.576, 1.266, 10.626], ["Cu", 0.005, 2.528, 10.625], ["Cu", 0.005, 5.058, 10.625], ["Cu", 4.389, 0.005, 10.61], ["Cu", 4.388, 2.531, 10.626], ["Cu", 4.388, 5.055, 10.626], ["Cu", 0.01, -0.004, 10.61], ["Cu", 5.14, 1.298, 17.025], ["Cu", 7.312, 0.01, 17.043], ["Cu", 2.937, 2.534, 17.049], ["Cu", -1.48, 5.004, 16.906], ["Cu", 0.737, 6.319, 17.052], ["Cu", -1.48, 2.585, 16.906], ["Cu", 0.737, 1.27, 17.052], ["Cu", 2.933, -0.007, 17.043], ["Cu", 2.937, 5.055, 17.05], ["Cu", -2.18, 3.795, 19.274], ["Cu", 6.518, 1.264, 19.372], ["Cu", 2.201, 6.323, 19.352], ["Cu", 2.157, 3.795, 19.342], ["Cu", 2.201, 1.267, 19.352], ["Cu", -2.241, 6.325, 19.372], ["Cu", 4.422, 5.115, 19.371], ["Cu", 4.422, 2.474, 19.371], ["Cu", 4.414, 0.041, 19.342], ["Cu", 0.043, 5.004, 19.37], ["Cu", 0.043, 2.585, 19.37], ["Cu", -4.345, 7.548, 19.342], ["Cu", -2.905, 5.05, 21.425], ["Cu", 5.854, 2.539, 21.425], ["Cu", 5.848, 0.0, 21.432], ["Cu", 1.471, 5.058, 21.431], ["Cu", 1.471, 2.531, 21.431], ["Cu", 1.468, 0.004, 21.432], ["Cu", 3.659, 6.325, 21.431], ["Cu", 3.657, 3.795, 21.451], ["Cu", 3.659, 1.264, 21.431], ["Cu", -0.72, 6.324, 21.451], ["Cu", -0.73, 3.795, 21.424], ["Cu", -0.72, 1.265, 21.451], ["N", -0.746, 1.311, 18.168], ["N", 3.717, 3.794, 18.169], ["N", 2.201, 1.267, 15.89], ["N", -0.746, 6.277, 18.168], ["N", 2.201, 6.321, 15.89], ["Cu", -3.619, 6.29, 17.025], ["Cu", 0.701, 3.794, 17.026], ["Cu", 5.183, 3.794, 16.903]]}, "run_times": ["r²SCAN relaxation of a bulk crystal, in our DFT code (1 atoms): 4 s on 8 vCPUs (AMD EPYC).", "r²SCAN relaxation of the bulk crystals on their common plane lattice, in our DFT code (1 atoms): 7 s on 8 vCPUs (AMD EPYC).", "search for the stack's forms with the learned potentials PET-MAD-XS and PET-MAD, 7 runs (125 atoms): 1,188 to 2,749 s each on 16 vCPUs (AMD EPYC, Intel Xeon).", "r²SCAN relaxation of the stack, in our DFT code, 10 runs (122 to 125 atoms): 18 to 26 s each on one H200.", "r²SCAN single point of a strained bulk crystal, in our DFT code (1 atoms): 9 s on 16 vCPUs (AMD EPYC).", "r²SCAN relaxation of the stack, in our DFT code, 2 runs (123 to 124 atoms): 21 s each on one H100.", "r²SCAN single point, in our DFT code, 5 runs (48 to 125 atoms): 26 to 67 s each on one H200.", "search for the weakest cut with the learned potentials PET-MAD-XS and PET-MAD, 2 runs (125 atoms): 328 to 462 s each on 16 vCPUs (AMD EPYC).", "r²SCAN relaxation of one of the parted halves, in our DFT code, 10 runs (48 to 77 atoms): 9 to 15 s each on one H200.", "r²SCAN relaxation of one of the parted halves, in our DFT code, 2 runs (63 atoms): 10 to 12 s each on one H100.", "PBEsol relaxation of a bulk crystal, in our DFT code (1 atoms): 6 s on 8 vCPUs (AMD EPYC).", "PBEsol single point, in our DFT code, 3 runs (48 to 125 atoms): 16 to 29 s each on one H200.", "RPBE relaxation of a bulk crystal, in our DFT code (1 atoms): 6 s on 8 vCPUs (AMD EPYC).", "RPBE single point, in our DFT code, 2 runs (77 to 125 atoms): 25 to 37 s each on one H100.", "RPBE single point, in our DFT code (48 atoms): 17 s on one H200.", "r²SCAN transmission in our DFT code, 3 runs (244 to 245 atoms): 97 to 111 s each on one H200.", "PBEsol transmission in our DFT code (245 atoms): 97 s on one H100.", "LAK transmission in our DFT code (245 atoms): 119 s on one H200."]}